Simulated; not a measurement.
{"material": "amorphous SiO₂/largely crystalline HfO₂ with an oxide layer of 75% P and 25% Ta", "family": "dipole layers between amorphous silica and largely crystalline hafnia", "design": {"dopant": "Ta", "codopant": "P", "share": 75}, "added_cations_1e14_per_cm2": {"P": 5.44, "Ta": 1.81}, "method": "Learned potentials made this structure. NEP89 quenched the two films, and PET-MAD relaxed them, and then, with every mass set to 25 u, melted the middle of the stack at 5000 K, held it at 3200 K for 4.5 ps, cooled it to 1400 K in 9 ps and then to 100 K, and relaxed it. r²SCAN at 500 eV (PAW, Γ point, dipole correction) then relaxed it for up to 12 steps, towards 0.12 eV/Å. Atoms tagged 0 stayed where the potentials put them, and those tagged 2 moved as one body. The undoped stacks' and crystalline oxides' values were calculated beforehand in the DFT code, with the same PAW files. A threshold shift is the vacuum step of a blank, which is the same stack with a layer of HfO₂, less this stack's. In trials with P alone, no chain of bonds joined the silica to the hafnia in 3 of 16 cells. The shift of such a cell is that of two separate faces with the oxide between them, and not of a bonded gate stack.", "check_against_measurements": "This method missed its check: for six elements, differences between mean shifts were 0.32 V off, where 0.25 was allowed and predicting no change gives 0.44. That supports a large change's direction, and not its size. The other quantities are unchecked.", "limits": "There is no silicon channel, gate metal or fixed charge, and the layer was put at the interface by hand. The potentials have no explicit long-range electrostatics. PET-MAD's energies favour large dipoles more than r²SCAN's do, so it probably exaggerates differences between layers. The slab's free faces can set its gap. The melt's height is fixed by an assumed volume for each oxide, which the added thickness mostly repeats.", "note": "This is one small glass. Its step scatters from glass to glass by 0.6 to 1.2 V, depending on the layer, so only the mean of many is a prediction. A state's shares are as the DFT code divides it among the atoms, and another division would give other shares.", "zero_of_the_shifts": "The blank only adds HfO₂ to HfO₂, which should shift nothing, yet its vacuum step lies 0.26 ± 0.05 V from that of the stack with no layer, for an unknown cause. So the zero of these shifts is unsure by about that much, and those from the blank were mostly more negative than the measured ones.", "r2SCAN": {"vacuum_step_hafnia_less_silica_eV": -0.665, "slab_gap_eV": 3.343, "highest_filled_state_shares": {"O": 0.95, "Si": 0.0, "Hf": 0.05, "Ta": 0.0, "P": 0.0}, "lowest_empty_state_shares": {"O": 0.38, "Si": 0.0, "Hf": 0.62, "Ta": 0.0, "P": 0.0}, "threshold_shift_V": -0.601, "largest_force_left_eV_per_angstrom": 0.091, "dopants": {"P": {"effective_coordination_number": 3.92, "oxygen_bond_angstrom": 1.531, "share_of_its_oxygens_on_Si": 0.13, "share_of_its_oxygens_on_Hf": 0.7}, "Ta": {"effective_coordination_number": 5.03, "oxygen_bond_angstrom": 1.93, "share_of_its_oxygens_on_Si": 0.3, "share_of_its_oxygens_on_Hf": 0.3}}, "Si_O_Si_bridges": 44, "oxygens_on_one_Si": 8, "O_O_bonds": 0}, "structure_from_the_learned_potentials": {"cell_angstrom": [10.5, 10.5, 30.0], "elements": "O O Si O O O O O O Si Si O Si Si Si O O O Si O O O Si O O O Si Si O O Si O O O Si O Si O O Si O O O O O Si O Si O Si Si O O Si Si Si O O O O O Si O O O O Si Si O O O O Hf O O Hf Hf O O Hf O O O Hf O O O O O O O O O Hf O O O Hf Hf O O Hf O Hf O O Hf O Hf O Hf O O O Hf O Hf Hf O O O O O Hf Hf O Hf Hf Hf Hf O O O O O O Hf O O O O Hf O O O O Ta Ta O O O O O P P O O O O O O O O O P P O P P O O O", "tags": "0111101110000010111110111110000101101110001000100110001101101110110101012112212111112221121122221122211112222121211112222211211211111122112222221111111111111111111111111111", "positions_angstrom": [[4.499, 5.243, 8.046], [1.868, 2.61, 9.797], [3.094, 4.506, 12.097], [7.118, 9.861, 13.324], [2.718, 8.947, 12.035], [5.368, 9.921, 7.875], [6.52, 8.107, 15.008], [9.138, 0.364, 9.925], [9.312, 6.528, 11.112], [0.792, 3.009, 8.696], [7.914, 2.068, 6.422], [8.447, 5.785, 8.555], [2.76, 0.124, 5.681], [0.438, 2.083, 5.911], [8.666, 7.001, 9.651], [2.792, 8.955, 5.268], [0.715, 7.047, 12.981], [9.595, 8.251, 9.132], [9.807, 7.522, 12.345], [7.286, 7.792, 10.008], [1.048, 9.784, 9.95], [0.823, 3.657, 5.527], [4.193, 9.05, 12.71], [5.993, 1.102, 9.876], [5.168, 8.731, 11.448], [7.89, 2.552, 10.933], [1.532, 2.158, 11.325], [3.788, 9.513, 8.069], [1.086, 4.467, 7.977], [6.609, 2.054, 5.417], [2.963, 7.455, 6.099], [4.294, 7.818, 13.832], [4.731, 3.863, 5.791], [5.552, 3.648, 10.125], [4.68, 4.971, 9.692], [4.02, 1.155, 5.263], [1.418, 6.198, 14.156], [9.844, 8.991, 11.669], [6.758, 7.199, 12.544], [8.201, 5.135, 7.098], [9.337, 1.757, 5.668], [6.716, 5.608, 6.529], [10.462, 1.848, 11.589], [8.079, 3.522, 7.126], [2.84, 0.066, 7.301], [6.01, 0.874, 8.291], [3.244, 4.93, 10.536], [5.057, 2.26, 5.949], [9.622, 5.495, 6.328], [9.273, 1.906, 10.462], [6.274, 2.359, 10.875], [3.342, 8.028, 7.576], [1.396, 0.926, 5.221], [5.08, 5.308, 6.516], [2.42, 9.937, 10.771], [7.369, 8.306, 13.595], [7.493, 1.018, 7.612], [2.462, 0.872, 11.53], [2.716, 5.499, 13.409], [1.676, 6.366, 6.116], [5.36, 6.249, 10.405], [6.117, 7.484, 11.076], [9.829, 2.973, 9.377], [4.261, 6.503, 5.718], [3.533, 9.718, 9.644], [8.883, 7.751, 13.674], [0.707, 5.04, 6.465], [9.979, 9.493, 10.13], [0.707, 1.94, 7.493], [1.952, 3.378, 12.278], [5.08, 1.998, 7.562], [5.915, 1.912, 12.386], [9.036, 4.599, 23.24], [5.713, 10.427, 21.068], [0.833, 4.468, 16.846], [3.784, 2.013, 24.345], [7.284, 2.013, 24.347], [1.96, 1.552, 20.706], [5.533, 5.962, 24.72], [0.037, 2.362, 21.023], [0.744, 3.362, 19.34], [4.032, 7.652, 19.123], [6.634, 3.852, 17.704], [7.621, 2.854, 19.355], [0.28, 8.736, 22.964], [9.037, 3.157, 24.769], [3.784, 8.735, 22.961], [6.366, 8.031, 20.205], [5.829, 2.984, 14.972], [3.788, 6.013, 22.762], [3.731, 3.696, 16.392], [8.907, 4.383, 18.79], [7.278, 8.734, 22.962], [9.029, 9.848, 23.247], [7.282, 6.015, 22.762], [9.03, 0.713, 24.72], [0.935, 8.064, 18.144], [10.369, 8.432, 19.811], [5.532, 9.852, 23.25], [7.289, 3.485, 22.954], [2.033, 3.155, 24.763], [0.009, 5.256, 19.988], [5.056, 5.912, 20.438], [5.358, 2.425, 17.083], [9.396, 4.136, 21.168], [0.285, 6.016, 22.76], [5.537, 4.601, 23.238], [5.533, 0.716, 24.726], [0.281, 7.258, 24.35], [8.948, 9.427, 20.997], [3.783, 7.259, 24.35], [3.555, 0.103, 19.513], [9.028, 8.403, 24.774], [4.03, 2.72, 18.778], [4.518, 4.321, 14.643], [1.988, 4.622, 21.131], [7.934, 5.66, 17.7], [0.283, 2.012, 24.344], [2.032, 5.96, 24.716], [3.787, 3.484, 22.952], [2.033, 0.713, 24.717], [0.28, 0.764, 22.76], [7.979, 1.456, 14.519], [7.253, 9.849, 19.939], [7.279, 7.259, 24.351], [9.281, 6.757, 19.386], [2.356, 3.607, 18.024], [2.032, 9.847, 23.245], [4.849, 1.637, 20.415], [2.57, 7.55, 17.336], [1.159, 6.996, 20.515], [8.937, 1.586, 20.245], [2.552, 5.594, 18.589], [1.621, 9.582, 20.879], [3.79, 0.764, 22.763], [2.032, 8.402, 24.773], [3.006, 6.199, 20.587], [8.368, 1.858, 17.463], [7.28, 0.765, 22.763], [0.285, 3.485, 22.95], [5.53, 8.406, 24.779], [2.036, 4.599, 23.238], [9.033, 5.962, 24.718], [5.535, 3.159, 24.765], [8.96, 4.944, 16.069], [0.348, 4.978, 14.463], [6.128, 0.946, 14.054], [9.087, 1.213, 15.975], [10.158, 2.803, 15.432], [8.381, 9.85, 16.077], [6.766, 9.274, 17.954], [8.364, 7.526, 16.934], [5.582, 0.784, 15.886], [10.301, 4.295, 15.752], [2.151, 0.208, 19.994], [4.546, 10.384, 13.506], [6.152, 6.475, 18.254], [1.106, 0.164, 18.763], [0.3, 0.232, 16.369], [9.057, 9.445, 18.467], [1.936, 6.848, 15.529], [2.534, 9.677, 16.886], [4.417, 7.943, 16.361], [6.138, 3.099, 20.693], [1.582, 0.298, 17.19], [8.117, 8.976, 17.311], [4.5, 4.04, 12.689], [5.456, 7.054, 19.477], [5.108, 7.506, 15.126], [6.245, 1.286, 18.895], [5.379, 5.995, 15.152], [2.142, 1.695, 17.112]]}, "structure_after_r2SCAN": {"cell_angstrom": [10.5, 10.5, 30.0], "elements": "O O Si O O O O O O Si Si O Si Si Si O O O Si O O O Si O O O Si Si O O Si O O O Si O Si O O Si O O O O O Si O Si O Si Si O O Si Si Si O O O O O Si O O O O Si Si O O O O Hf O O Hf Hf O O Hf O O O Hf O O O O O O O O O Hf O O O Hf Hf O O Hf O Hf O O Hf O Hf O Hf O O O Hf O Hf Hf O O O O O Hf Hf O Hf Hf Hf Hf O O O O O O Hf O O O O Hf O O O O Ta Ta O O O O O P P O O O O O O O O O P P O P P O O O", "tags": "0111101110000010111110111110000101101110001000100110001101101110110101012112212111112221121122221122211112222121211112222211211211111122112222221111111111111111111111111111", "positions_angstrom": [[4.499, 5.243, 8.046], [1.855, 2.522, 9.772], [3.034, 4.379, 11.997], [7.114, 9.691, 13.154], [2.689, 8.865, 11.956], [5.368, 9.921, 7.875], [6.539, 7.935, 14.877], [9.102, 0.329, 9.862], [9.336, 6.498, 11.03], [0.792, 3.009, 8.696], [7.914, 2.068, 6.422], [8.447, 5.785, 8.555], [2.76, 0.124, 5.681], [0.438, 2.083, 5.911], [8.68, 7.012, 9.602], [2.792, 8.955, 5.268], [0.747, 6.942, 12.871], [9.611, 8.249, 9.072], [9.85, 7.464, 12.265], [7.292, 7.79, 9.935], [1.042, 9.817, 9.895], [0.823, 3.657, 5.527], [4.176, 8.92, 12.608], [5.994, 1.037, 9.87], [5.141, 8.603, 11.343], [7.877, 2.536, 10.874], [1.467, 2.085, 11.297], [3.788, 9.513, 8.069], [1.086, 4.467, 7.977], [6.609, 2.054, 5.417], [2.963, 7.455, 6.099], [4.309, 7.674, 13.696], [4.731, 3.863, 5.791], [5.542, 3.568, 10.075], [4.689, 4.9, 9.658], [4.02, 1.155, 5.263], [1.426, 6.014, 13.996], [9.883, 8.948, 11.612], [6.804, 7.071, 12.432], [8.201, 5.135, 7.098], [9.337, 1.757, 5.668], [6.716, 5.608, 6.529], [10.409, 1.742, 11.552], [8.079, 3.522, 7.126], [2.84, 0.066, 7.301], [6.01, 0.874, 8.291], [3.248, 4.864, 10.467], [5.057, 2.26, 5.949], [9.622, 5.495, 6.328], [9.246, 1.866, 10.414], [6.272, 2.305, 10.841], [3.342, 8.028, 7.576], [1.396, 0.926, 5.221], [5.08, 5.308, 6.516], [2.399, 9.921, 10.75], [7.406, 8.164, 13.492], [7.493, 1.018, 7.612], [2.421, 0.829, 11.564], [2.761, 5.422, 13.246], [1.676, 6.366, 6.116], [5.427, 6.134, 10.36], [6.141, 7.403, 10.995], [9.829, 2.964, 9.371], [4.261, 6.503, 5.718], [3.531, 9.747, 9.636], [8.926, 7.646, 13.589], [0.707, 5.04, 6.465], [9.982, 9.484, 10.079], [0.707, 1.94, 7.493], [1.791, 3.373, 12.185], [5.08, 1.998, 7.562], [5.946, 1.813, 12.329], [9.048, 3.807, 22.795], [5.686, 10.039, 20.641], [0.803, 4.163, 16.634], [3.797, 1.22, 23.901], [7.297, 1.221, 23.903], [2.028, 1.045, 20.458], [5.546, 5.169, 24.276], [-0.029, 1.649, 20.55], [0.692, 2.807, 19.032], [4.071, 7.299, 18.885], [6.638, 3.563, 17.583], [7.57, 2.585, 19.21], [0.293, 7.944, 22.519], [9.049, 2.365, 24.325], [3.796, 7.943, 22.516], [6.444, 7.73, 19.892], [5.907, 2.747, 14.86], [3.8, 5.221, 22.317], [3.732, 3.429, 16.171], [8.938, 3.996, 18.538], [7.291, 7.942, 22.518], [9.041, 9.056, 22.802], [7.294, 5.223, 22.317], [9.042, -0.079, 24.275], [1.011, 7.702, 17.932], [10.43, 7.912, 19.564], [5.544, 9.059, 22.805], [7.301, 2.693, 22.509], [2.046, 2.362, 24.319], [0.032, 4.712, 19.831], [5.165, 5.585, 20.134], [5.371, 2.132, 16.94], [9.291, 3.36, 20.763], [0.297, 5.224, 22.316], [5.549, 3.809, 22.794], [5.545, -0.076, 24.282], [0.293, 6.466, 23.905], [9.003, 8.918, 20.682], [3.795, 6.467, 23.905], [3.595, -0.313, 19.106], [9.041, 7.611, 24.33], [3.972, 2.365, 18.556], [4.586, 4.046, 14.488], [2.048, 4.05, 20.69], [8.009, 5.348, 17.488], [0.295, 1.22, 23.899], [2.044, 5.167, 24.272], [3.799, 2.691, 22.507], [2.045, -0.08, 24.272], [0.293, -0.028, 22.316], [8.023, 1.229, 14.308], [7.359, 9.641, 19.649], [7.291, 6.467, 23.906], [9.351, 6.265, 19.158], [2.348, 3.24, 17.741], [2.044, 9.054, 22.8], [4.742, 1.232, 20.176], [2.65, 7.21, 17.146], [1.24, 6.457, 20.249], [8.739, 0.973, 19.864], [2.649, 5.198, 18.267], [1.712, 9.066, 20.476], [3.802, -0.028, 22.318], [2.044, 7.61, 24.328], [3.098, 5.676, 20.254], [8.428, 1.58, 17.215], [7.292, -0.027, 22.319], [0.297, 2.692, 22.505], [5.542, 7.614, 24.334], [2.048, 3.806, 22.794], [9.045, 5.169, 24.274], [5.547, 2.367, 24.32], [8.945, 4.61, 15.812], [0.369, 4.775, 14.254], [6.156, 0.759, 13.934], [9.152, 0.939, 15.736], [10.224, 2.529, 15.119], [8.496, 9.545, 15.821], [6.9, 9.058, 17.69], [8.426, 7.209, 16.691], [5.617, 0.517, 15.742], [10.311, 4.009, 15.496], [2.216, -0.248, 19.649], [4.537, 10.262, 13.378], [6.206, 6.191, 17.946], [1.146, -0.135, 18.457], [0.374, -0.056, 16.051], [9.211, 9.054, 18.208], [1.945, 6.587, 15.384], [2.568, 9.323, 16.602], [4.484, 7.593, 16.209], [5.955, 2.785, 20.506], [1.648, -0.031, 16.869], [8.241, 8.672, 17.062], [4.353, 3.696, 12.576], [5.531, 6.753, 19.196], [5.158, 7.266, 14.934], [6.219, 1.066, 18.643], [5.455, 5.767, 14.822], [2.247, 1.348, 16.773]]}, "run_times": ["melt and quench of 2 cells with the learned potential PET-MAD, 64 runs (172 atoms): 2,113 to 5,304 s each on 4 vCPUs (AMD EPYC, Intel Xeon).", "r²SCAN relaxation, 128 runs (172 atoms): 117 to 1,075 s each on 16 vCPUs (AMD EPYC, Intel Xeon).", "HSE06 single point, 4 runs (172 atoms): 440 to 732 s each on 16 vCPUs (AMD EPYC, Intel Xeon)."]}